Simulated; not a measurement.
{"formula": "Zn3(PO4)2·H2O", "space_group": "P2_1/c", "property": "effective masses", "method": {"name": "r²SCAN without spin–orbit coupling or phonons, as the bare bands' conductivity masses, averaged over each edge's carriers at 300 K", "program": "The DFT code and BoltzTraP2 26.3.1", "known_error": "We have no test on bands as narrow as its holes', whose masses depend strongly on the functional, and whose real carriers often hop as small polarons, while in our tests the electrons' masses of 12 semiconductors were 8% off HSE06's."}, "notes": ["A carrier's mass is the harmonic mean over directions.", "The distance to the next band is the least at one k-point, among the states within 0.1 eV of the edge.", "A density-of-states mass gives the effective density of states at 300 K, and can lie under the conductivity mass where a band isn't parabolic.", "The remaining notes are on the crystal's structure and ground state.", "The gap in r²SCAN is typically 20 to 30% too narrow, by our tests."], "values": {"electron_mass_mₑ": 0.46, "electron_masses_by_direction_mₑ": {"along b": 0.44, "normal to the ab plane": 0.45, "along a": 0.49}, "electron_density_of_states_mass_mₑ": 0.45, "effective_density_of_conduction_states_at_300_K_per_cm3": 7.7e+18, "conduction_bottom_at": "Γ", "distance_to_the_next_conduction_band_eV": 0.51, "hole_mass_mₑ": 13, "hole_masses_by_direction_mₑ": {"along b": 6.1, "at 9° from a": 24, "at 9° from the normal to the ab plane": 33}, "hole_density_of_states_mass_mₑ": 9.4, "effective_density_of_valence_states_at_300_K_per_cm3": 7.2e+20, "valence_top_at": "Γ", "distance_to_the_next_valence_band_eV": 0.0}, "structure": {"cell": {"a": 8.703, "b": 4.872, "c": 16.692, "beta": 94.96}, "sites": [["Zn", "4e", 0.0652, 0.2028, 0.3464], ["Zn", "4e", 0.1711, 0.2016, 0.5558], ["Zn", "4e", 0.4195, 0.0083, 0.8194], ["H", "4e", 0.4181, 0.715, 0.0662], ["H", "4e", 0.4311, 0.0468, 0.4071], ["P", "4e", 0.1834, 0.7072, 0.4444], ["P", "4e", 0.2632, 0.0075, 0.2172], ["O", "4e", 0.0365, 0.6475, 0.9031], ["O", "4e", 0.1157, 0.66, 0.7096], ["O", "4e", 0.1378, 0.1011, 0.9515], ["O", "4e", 0.2192, 0.6747, 0.0289], ["O", "4e", 0.242, 0.2322, 0.2826], ["O", "4e", 0.3046, 0.1545, 0.1403], ["O", "4e", 0.316, 0.7445, 0.3929], ["O", "4e", 0.4062, 0.6713, 0.7418], ["O", "4e", 0.4718, 0.232, 0.4174]], "relaxed_in": "r²SCAN", "starting_structure": "a calculated one from the Materials Project"}, "ground_state": {"method": "r²SCAN", "program": "dft", "energy_above_hull_meV_per_atom": 0, "magnetic_order": "none"}, "run_times": {"this_property": ["r²SCAN single point with band energies, 6 runs (64 atoms, 12 k-points): from 21 s (bands at 28 k-points) to 1.9 min (bands at 320 k-points) on 16 vCPUs (AMD EPYC), summing to 7.3 min.", "BoltzTraP2, band interpolation and Boltzmann transport (64 atoms, 10 bands, 344 irreducible k-points): 12 s on 4 vCPUs (AMD EPYC).", "Together these used 2.0 vCPU-hours."]}}